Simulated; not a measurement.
{"formula": "Sc2WO6", "space_group": "P4_2/mnm", "property": "point defect", "of": {"defect": "interstitial H"}, "method": {"name": "DD-RSH-CAM supercell at one k-point, with the atoms held where r²SCAN left them after a search in PBEsol, and corrected for its size", "program": "VASP 6.6.1, with our DFT code for the band gap and the permittivities, and pydefect 0.10.1 for the correction"}, "notes": ["Charges from +1 to −1 were calculated, in a supercell of 72 atoms whose images lie 9.5 Å apart. There, at one mean-value k-point, away from Γ, VASP relaxed twelve defect structures with PBEsol, and then, with r²SCAN, the best at each charge that the defect held. A relaxation stops, often at its first step in the second functional, once it is predicted to gain under 4 meV more in the first or 8 meV in the second, and that gain is counted. One that runs out of steps may have up to 50 meV left. The size correction (after Kumagai and Oba) uses a static permittivity of 34.", "Only its likeliest places were calculated, so a lower one may have been missed. Only the nearest neighbours are listed, so longer bonds may be left out.", "The remaining notes are on the crystal's structure and ground state.", "The gap in r²SCAN is typically 20 to 30% too narrow, by our tests.", "With spin–orbit coupling a gap in r²SCAN is usually too narrow, so it needn't be nearer the real one than the gap without."], "structure": {"cell": {"a": 4.755, "c": 9.333}, "sites": [["Sc", "4e", 0, 0, 0.3336], ["W", "2a", 0, 0, 0], ["O", "4f", 0.2875, 0.2875, 0], ["O", "8j", 0.3102, 0.3102, 0.347]], "relaxed_in": "r²SCAN", "starting_structure": "a calculated one from the Alexandria database"}, "values": {"host_band_gap_eV": 4.87, "stable_charges": [1, 0], "further_charges_may_be_stable": true, "transition_levels": [{"charges": "+1/0", "above_valence_band_eV": 3.77, "below_conduction_band_eV": 1.1}]}, "ground_state": {"method": "r²SCAN", "program": "our DFT code", "energy_above_hull_meV_per_atom": 9, "magnetic_order": "none"}, "notes_on_the_results": {"notes": ["VASP then ran DD-RSH-CAM on three of the defect's structures and on the perfect cell, with the atoms held. Those are the states that were stable in r²SCAN or might become so, and the hybrid hasn't tested any other charge. The valence-band top is the perfect cell's highest level, moved by r²SCAN's step from its k-point to the true top, and the gap of 4.9 eV is DD-RSH-CAM's by our DFT code. These values leave out spin–orbit coupling, which narrows the ground state's gap by 0.10 eV. DD-RSH-CAM's share of exact exchange falls from 100% at short range to 20% at long range, which is the inverse of the crystal's electronic permittivity, and is half way between at 0.3 Å. Where a band edge is made of d levels whose shell isn't full, DD-RSH-CAM's gap can be far too wide: by 1 to 3 eV in the monoxides from MnO to NiO (Liu et al., 2020, J. Phys.: Condens. Matter 32, 015502). In our tests it is 0.7 eV too wide in TiO₂, whose shell is empty, and in LiCoO₂, whose cobalt has no moment, it is 6.5 eV where HSE06 gives 4.2.", "As the Fermi level rises through the gap, the defect's charge goes from +1 to 0. (+1/0) lies 3.77 eV above the valence-band top and 1.10 eV below the conduction-band bottom. No negative state was found to be stable in the gap (but no starting structure put a second electron into the first one's distortion).", "Counting from the valence-band top, the study from r²SCAN's energies, in HSE06's gap of 3.9 eV, has (+1/0) at 3.22 eV. That puts (+1/0) 0.71 eV below HSE06's conduction-band bottom. That study's energy at a charge of 0 isn't plain r²SCAN's, whose self-interaction tends to spread a carrier. The trapped electron's energy is taken from its orbital, as calculated in the same structure without that carrier.", "At a charge of +1, it has 1 O at 0.99 Å. At a charge of 0, with one unpaired electron and 81% of the atoms' spin on one W, it has 1 O at 0.98 Å.", "With self-interaction taken out, the study in r²SCAN traps an electron 0.71 eV from the conduction-band bottom, at a charge of 0. Methods can differ by half an eV or more on such a carrier, even on one structure.", "The remaining notes are on the crystal's structure and ground state.", "The crystal lies 9 meV per atom above another structure of this formula, one built by analogy with a form of Sc₂TeO₆, in space group P321."], "on_the_method": {"known_error": "This sort of defect wasn't checked systematically, but donors' levels deeper than 0.1 eV were 0.4 eV from measured ones on average, and anion vacancies' 0.2 eV."}}, "run_times": {"this_property": ["Our DFT code, r²SCAN DFPT permittivity and Born charges with their ground state (18 atoms, 64 k-points, further k-points of its own for the field's response): 13 s on 16 vCPUs (AMD EPYC).", "Our DFT code, RPA@r²SCAN dielectric matrix at one q-point with its ground state (18 atoms, 4 k-points, 880 empty bands, 150 eV screening cutoff): 21 s on 16 vCPUs (AMD EPYC).", "Our DFT code, DD-RSH-CAM single point (18 atoms, 75 k-points): 41 s on 16 vCPUs (AMD EPYC).", "Our DFT code, DD-RSH-CAM's screened stand-in single point with band energies (18 atoms, 75 k-points, bands at 3 k-points): 92 s on 16 vCPUs (AMD EPYC).", "Our DFT code, r²SCAN single point (18 atoms, 75 k-points): 6 s on 4 vCPUs (AMD EPYC).", "Our DFT code, HSE06 single point with band energies (18 atoms, 75 k-points, bands at 3 k-points): 92 s on 16 vCPUs (AMD EPYC).", "Our DFT code, r²SCAN single point with band energies (18 atoms, 108 k-points, bands at 4 k-points): 9 s on 4 vCPUs (AMD EPYC).", "Our DFT code, r²SCAN DFPT Γ-point phonons, permittivity and Born charges with their ground state (18 atoms, 64 k-points, further k-points of its own for the field's response): 36 s on 16 vCPUs (AMD EPYC).", "pydefect, finite-size charge corrections, 22 runs: 2 to 4 s each on 4 vCPUs (AMD EPYC), summing to 68 s.", "Its runs, timed or not, include those on the perfect crystal, and the semilocal search for the defect's structures."]}}